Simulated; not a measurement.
{"formula": "LiGdOS", "space_group": "P4/nmm", "property": "refractive index and optical absorption", "method": {"name": "r²SCAN by independent particles, moved to HSE06's gap, without excitons, local fields, phonons or spin–orbit coupling", "program": "dft", "known_error": "We have no test on magnets, and in our tests on 54 other crystals with direct gaps over 1.2 eV, it missed the refractive index measured below the gap by 3% on average."}, "notes": ["In a magnet one shift for all transitions is crude, and those within an ion's own shell, which colour many such crystals, are missing. r²SCAN misplaces the f levels of Gd, so the transitions from or to them are unreliable.", "The remaining notes are on the crystal's structure and ground state.", "The gap in r²SCAN is typically 20 to 30% too narrow, by our tests.", "r²SCAN can choose the wrong magnetic order, or give one to a crystal that really has none."], "values": {"refractive_index_at_long_wavelengths": 2.19, "electronic_permittivity": 4.79, "refractive_index_at_589_nm": 2.26, "refractive_index_at_589_nm_by_polarisation": {"across c": 2.29, "along c": 2.2}, "birefringence_at_long_wavelengths": 0.077, "birefringence_at_589_nm": 0.086, "abbe_number": 23, "onset_of_direct_absorption_at_1_per_μm_eV": 4.42, "onset_above_band_gap_eV": 0.38, "onset_of_direct_absorption_at_10_per_μm_eV": 4.82, "direct_absorption_at_589_nm_per_μm": 0, "efficiency_of_an_ideal_solar_cell_0.5_μm_thick_by_direct_absorption_percent": 0.0}, "structure": {"origin_choice": 2, "cell": {"a": 3.863, "c": 8.596}, "sites": [["Li", "2a", 0.75, 0.25, 0], ["Gd", "2c", 0.25, 0.25, 0.3642], ["O", "2b", 0.75, 0.25, 0.5], ["S", "2c", 0.25, 0.25, 0.83]], "relaxed_in": "r²SCAN", "starting_structure": "a calculated one from the Open Quantum Materials Database"}, "ground_state": {"method": "r²SCAN", "program": "dft", "energy_above_hull_meV_per_atom": 41, "magnetic_order": "antiferromagnetic"}, "notes_on_the_results": {"notes": ["Every transition is moved up by 0.51 eV, which makes the least direct gap 4.04 eV, as in HSE06. That is also its band gap.", "The transition across r²SCAN's least direct gap, at Γ, is weak: its Kane energy 2|p|²/m is 0.22 eV, as a mean over polarisations (0.33 across c and 0.00 along c). That is summed over the 2 transitions within about 0.03 eV of the lowest. The first transition at that point whose mean Kane energy is 1 eV or more lies 0.98 eV higher.", "Direct absorption that is under 1 per μm, but can still matter in a thick piece, begins at the least direct gap of 4.04 eV.", "Some polarisation reaches 1 per μm at 4.40 eV, and at 4.57 eV all of them do, a spread of 0.17 eV. By axis, it is first reached at 4.40 eV across c and 4.57 eV along c.", "Up to 11 eV, the mean ε₂, smoothed by 0.1 eV, has peaks of 6.1 at 5.5 eV, 6.4 at 6.9 eV and 8.1 at 8.1 eV.", "The onsets share the error of HSE06's gap. In our tests on crystals other than halides to which it gave 4 to 6 eV, HSE06 missed 14 measured band gaps by 0.4 eV on average, nearly always too narrow, and 28 edges of absorption by as much, either way."]}, "run_times": {"this_property": ["HSE06 single point with band energies (8 atoms, 75 k-points, bands at 6 k-points, spin-polarised): 16 s on 16 vCPUs (AMD EPYC).", "r²SCAN single point with independent-particle optics (8 atoms, 294 k-points, 147-point k-mesh for the optics, 84 bands, k·p interpolation between the k-points, spin-polarised): 92 s on 4 vCPUs (Intel Xeon).", "r²SCAN single point with independent-particle optics (8 atoms, 294 k-points, 1 k-point for the optics, 40 empty bands, spin-polarised): 72 s on 4 vCPUs (Intel Xeon).", "Together these used 15 vCPU-minutes."]}}